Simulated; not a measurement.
{"formula": "MgPd5Si2", "space_group": "Immm", "property": "orbital make-up of the electronic states", "method": {"name": "r²SCAN, with Löwdin's projections of the states", "program": "our DFT code", "known_error": "In our tests on 61 crystals, our DFT code and VASP agreed within 0.05 eV on a centre and 1 point on a share nine times in ten, but another choice of orbitals often changes a share by 10 to 60% of itself, and typically moves a centre by 0.1 eV, or by 0.3 for an early metal's d and 0.7 for a metal's p."}, "notes": ["Our DFT code projects the states on free atoms' orbitals, made orthogonal by Löwdin's method, and our own script averages over energy, so counts and shares are approximate.", "A shell's centre is the mean energy of the middle 80% of its filled states, over all its element's atoms, and its marks are the means around their 10% and 90% points. Its count includes its share of the bonds, so a formally empty shell has one too.", "Energies are from the Fermi level, and states are counted down to −12 eV, or −17 for Si 3p. A shell may have gaps between its marks, so its centre is a mean and needn't be a level. Weight in a distant band can pull a mark far out, and the centre too.", "Densities of states are of both spins, and are converged to about 5%, except beside narrow peaks and in dips. Those at the Fermi level are averaged over about 0.1 eV, so beside a steep edge they take in its tail.", "The rest of the states lies in shells that aren't named, such as most elements' outer s, or in no orbital, as between the atoms. Most metals' empty p shells aren't projected on, so their neighbours' counts and shares take in part of that weight."], "values": {"filled_shells": {"Pd 4d": {"electrons_per_atom": 9.3, "centre_eV": -3.71, "lower_mark_eV": -5.7, "upper_mark_eV": -1.9}, "Si 3p": {"electrons_per_atom": 2.7, "centre_eV": -4.62, "lower_mark_eV": -6.5, "upper_mark_eV": -1.0}}, "states_at_the_fermi_level_per_eV_per_atom": 0.31, "mean_states_per_eV_per_atom_in_ranges_from_the_fermi_level": {"−1.5 to 0 eV": 0.35, "−0.3 to 0 eV": 0.24, "0 to 0.3 eV": 0.41, "0 to 1.5 eV": 0.33}, "shares_at_the_fermi_level_percent": {"Pd 4d": 41, "Si 3p": 33, "the rest": 26}, "states_at_the_fermi_level_per_eV_per_atom_of_its_element": {"Pd 4d": 0.2, "Si 3p": 0.41}}, "structure": {"cell": {"a": 3.532, "b": 6.731, "c": 10.583}, "sites": [["Mg", "2a", 0, 0, 0], ["Pd", "2d", 0.5, 0, 0.5], ["Pd", "8l", 0, 0.2269, 0.3582], ["Si", "4j", 0.5, 0, 0.2758]], "relaxed_in": "r²SCAN", "starting_structure": "a calculated one from the Alexandria database"}, "ground_state": {"method": "r²SCAN", "program": "our DFT code", "energy_above_hull_meV_per_atom": 110, "magnetic_order": "none"}, "notes_on_the_results": {"notes": ["Within 1.5 eV of the Fermi level the density of states, per eV and atom and averaged over about 0.1 eV, is highest (0.74) at the lower end of that range. Within 1.5 eV of the Fermi level it is lowest (0.22) at −0.40 eV."]}, "run_times": {"this_property": ["Our DFT code, r²SCAN single point with density of states (8 atoms, 11×11×11 k-mesh, 21×21×21 k-mesh for the density of states): 45 s on 16 vCPUs (AMD EPYC)."]}}